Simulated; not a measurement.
{"formula": "CsTlUBr6", "space_group": "P-31c", "property": "orbital make-up of the electronic states", "method": {"name": "r²SCAN+U (U = 1 eV on uranium), with Löwdin's projections of the states", "program": "dft", "known_error": "We haven't tested it with a U on an f shell, and without a U another choice of orbitals often changes a share by 10 to 60% of itself, and typically moves a centre by 0.1 eV, or by 0.3 for an early metal's d and 0.7 for a metal's p."}, "notes": ["The DFT code projects the states on free atoms' orbitals, made orthogonal by Löwdin's method, and our own script averages over energy, so counts and shares are approximate.", "A shell's centre is the mean energy of the middle 80% of its filled states, over all its element's atoms, and its marks are the means around their 10% and 90% points. Its count includes its share of the bonds, so a formally empty shell has one too.", "Energies are from the valence-band top, and states are counted down to −12 eV, or −17 for Cs 5p, Tl 6s, Tl 6p, U 6d and Br 4p. A shell may have gaps between its marks, so its centre is a mean and needn't be a level. Weight in a distant band can pull a mark far out, and the centre too.", "The U lowers the filled states of the shell that it acts on and raises the empty ones, so these figures depend on its size.", "In reality the 5f states of U are much changed by spin–orbit coupling and by correlation, which are left out, so their figures are only a rough guide.", "The shares of the highest filled and the lowest empty state are means over any states that are degenerate with them. Those within 0.3 eV can differ, since a flatter band nearby can outweigh that state.", "The rest of the states lies in shells that aren't named, such as most elements' outer s, or in no orbital, as between the atoms. Most metals' empty p shells aren't projected on, so their neighbours' counts and shares take in part of that weight.", "The empty d shell of Cs isn't projected on, so the other atoms' shares take in part of that weight.", "The d shell of U is wide enough to take in part of the neighbours' states, so its weight in the filled states can be too high.", "These states are calculated without spin–orbit coupling, which would split Br 4p, Cs 5p and Tl 6p.", "The remaining notes are on the crystal's structure and ground state.", "The ground state's moments on uranium are the spins alone, without the orbital moments that spin–orbit coupling brings. The real moments on uranium, and their order, may be quite different, or they may vanish.", "In our tests on UO₂, CeO₂ and CeF₃, the gap in r²SCAN+U was about 1 to 3 eV too narrow (against the measured gaps in Chen and Kaltsoyannis, J. Phys. Chem. C 126, 11426, 2022; Lukens et al., Chemical Science, 2023; and Itoh et al., Journal of Luminescence, 2009).", "With spin–orbit coupling a gap in r²SCAN+U is usually too narrow, so it needn't be nearer the real one than the gap without.", "r²SCAN+U can choose the wrong magnetic order, or give one to a crystal that really has none."], "caution": "The crystal's structure or ground state is in some doubt; see the notes after the results.", "values": {"filled_shells": {"Cs 5p": {"electrons_per_atom": 6.0, "centre_eV": -7.35, "lower_mark_eV": -7.4, "upper_mark_eV": -7.3}, "Tl 6s": {"electrons_per_atom": 2.0, "centre_eV": -3.55, "lower_mark_eV": -4.5, "upper_mark_eV": -0.7}, "Tl 6p": {"electrons_per_atom": 0.7, "centre_eV": null, "lower_mark_eV": null, "upper_mark_eV": -1.4}, "U 6d": {"electrons_per_atom": 2.2, "centre_eV": null, "lower_mark_eV": null, "upper_mark_eV": -1.9}, "U 5f": {"electrons_per_atom": 2.8, "centre_eV": -0.76, "lower_mark_eV": -1.8, "upper_mark_eV": -0.1}, "Br 4p": {"electrons_per_atom": 5.4, "centre_eV": -1.82, "lower_mark_eV": -2.9, "upper_mark_eV": -1.0}}, "shares_within_0.3_eV_of_the_valence_band_top_percent": {"U 5f": 73, "Br 4p": 24, "Tl 6s": 1, "the rest": 1}, "shares_within_0.3_eV_of_the_conduction_band_bottom_percent": {"U 5f": 85, "Br 4p": 13, "the rest": 2}, "shares_of_the_highest_filled_state_percent": {"U 5f": 58, "Br 4p": 35, "Tl 6s": 5, "the rest": 1}, "shares_of_the_lowest_empty_state_percent": {"U 5f": 86, "Br 4p": 11, "the rest": 2}, "other_spins_edge_below_the_valence_band_top_eV": 0.68, "other_spins_edge_above_the_conduction_band_bottom_eV": 0.98, "top_and_bottom_have_opposite_spins": false}, "structure": {"cell": {"a": 8.172, "c": 14.383}, "sites": [["Cs", "2b", 0, 0, 0], ["Tl", "2c", "1/3", "2/3", 0.25], ["U", "2d", "2/3", "1/3", 0.25], ["Br", "12i", 0.0477, 0.3973, 0.6364]], "relaxed_in": "r²SCAN+U (U = 1 eV on uranium)", "starting_structure": "a calculated one from the Alexandria database"}, "ground_state": {"method": "r²SCAN+U", "program": "dft", "energy_above_hull_meV_per_atom": 40, "magnetic_order": "ferromagnetic", "kind_of_order_is_decided_in_this_method": false}, "notes_on_the_results": {"notes": ["Part of Tl 6p lies far down, among the s bands, which pull its lower mark down to −14.0 eV, and can pull its centre too, which comes out at −3.90 eV, so neither is given as a value.", "Part of U 6d lies far down, among the s bands, which pull its lower mark down to −14.1 eV, and can pull its centre too, which comes out at −4.09 eV, so neither is given as a value.", "The highest energy at which Cs 5p holds most of the states is −7.32 eV, and the next band begins 2.80 eV above that.", "The remaining notes are on the crystal's structure and ground state.", "The magnetic order is undecided, since the lowest states are too close to rank with confidence. The spins lie 8.2 Å or more apart and hardly couple, so they would be paramagnetic at all but the lowest temperatures.", "The electrons with a U may settle in several states, and this is the lowest that a search found in this cell."]}, "run_times": {"this_property": ["r²SCAN+U single point with density of states (18 atoms, 48 k-points, 256-point k-mesh for the density of states, spin-polarised): 56 s on 16 vCPUs (AMD EPYC)."]}}